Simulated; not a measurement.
{"formula": "ZnCO3", "space_group": "R-3c", "property": "electronic permittivity and Born charges", "method": {"name": "HSE06 perturbation theory, with the ions held, on the structure from r²SCAN", "program": "dft", "known_error": "In our tests of HSE06 on 19 crystals without moments, the electronic permittivity was typically 2% from the measured one, and at worst 35% too low."}, "notes": ["The indices and the reflectance, at normal incidence, hold well below the gap and above the vibrations, and the polarisability is by Clausius and Mossotti's relation. A single permittivity is a mean over directions, and the single index and the reflectance follow from the mean electronic permittivity. The principal indices are listed lowest first, and the birefringence is their spread.", "Tensors have x along a and y in the plane of a and b, and a Born tensor is that of the atom at its site's listed position, with a row for each direction of the field.", "The structure's stability wasn't tested in HSE06.", "The remaining notes are on the crystal's structure and ground state.", "The gap in r²SCAN is typically 20 to 30% too narrow, by our tests."], "values": {"electronic_permittivity": 3.1, "refractive_index": 1.76, "principal_refractive_indices": [1.616, 1.828, 1.828], "birefringence": 0.212, "reflectance_below_the_gap": 0.076, "electronic_polarisability_Å3_per_formula_unit": 4.59, "electronic_permittivity_tensor": [[3.34, 0, 0], [0, 3.34, 0], [0, 0, 2.61]], "born_charges_e": [{"site": "Zn", "mean": 2.53, "tensor": [[2.59, 0.26, 0], [-0.26, 2.59, 0], [0, 0, 2.39]]}, {"site": "C", "mean": 2.4, "tensor": [[3.37, 0, 0], [0, 3.37, 0], [0, 0, 0.45]]}, {"site": "O", "mean": -1.64, "tensor": [[-2.7, 0, 0], [0, -1.28, -0.29], [0, -0.21, -0.95]]}]}, "measured": ["The measured refractive index is 1.63, for light polarised along c, on a natural sample (Swanson et al., NBS Circular 539, 1959).", "The measured refractive index is 1.841, for light polarised in the basal plane, on a natural sample (Swanson et al., NBS Circular 539, 1959).", "An index that is measured with visible or near-infrared light lies above its long-wavelength limit, and the more so the nearer the light is to the gap.", "Measured: refractive index 1.7.", "Measured: size of the birefringence 0.23 (smithsonite, at 589 nm).", "Measured: size of the birefringence 0.228 (smithsonite, at 589 nm)."], "structure": {"cell": {"a": 4.651, "c": 14.962}, "sites": [["Zn", "6b", 0, 0, 0], ["C", "6a", 0, 0, 0.25], ["O", "18e", 0.2763, 0, 0.25]], "relaxed_in": "r²SCAN", "starting_structure": "a measured one from the Crystallography Open Database"}, "ground_state": {"method": "r²SCAN", "program": "dft", "energy_above_hull_meV_per_atom": 0, "magnetic_order": "none"}, "run_times": {"this_property": ["HSE06 single point (10 atoms, 25 k-points): 6 s on 16 vCPUs (AMD EPYC).", "HSE06 DFPT permittivity and Born charges with their ground state (10 atoms, 25 k-points, 72-point k-mesh for the field's response in a reduced basis, 3×3×3 k-mesh for the exact exchange in that response): 5.4 min on 16 vCPUs (AMD EPYC).", "Together these used 88 vCPU-minutes."]}}